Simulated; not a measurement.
{"material": "amorphous SiO₂/largely crystalline HfO₂ with an oxide layer of 50% Ca and 50% Po", "family": "dipole layers between amorphous silica and largely crystalline hafnia", "design": {"dopant": "Ca", "codopant": "Po", "share": 50}, "added_cations_1e14_per_cm2": {"Ca": 3.63, "Po": 3.63}, "method": "Learned potentials made this structure. NEP89 quenched the two films, and PET-MAD relaxed them, and then, with every mass set to 25 u, melted the middle of the stack at 5000 K, held it at 3200 K for 4.5 ps, cooled it to 1400 K in 9 ps and then to 100 K, and relaxed it. r²SCAN at 500 eV (PAW, Γ point, dipole correction) then relaxed it for up to 12 steps, towards 0.12 eV/Å. Atoms tagged 0 stayed where the potentials put them, and those tagged 2 moved as one body. The undoped stacks' and crystalline oxides' values were calculated beforehand in the DFT code, with the same PAW files. A threshold shift is the vacuum step of a blank, which is the same stack with a layer of HfO₂, less this stack's.", "check_against_measurements": "This method missed its check: for six elements, differences between mean shifts were 0.32 V off, where 0.25 was allowed and predicting no change gives 0.44. That supports a large change's direction, and not its size. The other quantities are unchecked. No measured shift was compared for Ca. No measured shift was compared for Po.", "limits": "There is no silicon channel, gate metal or fixed charge, and the layer was put at the interface by hand. The potentials have no explicit long-range electrostatics. PET-MAD's energies favour large dipoles more than r²SCAN's do, so it probably exaggerates differences between layers. The slab's free faces can set its gap. The melt's height is fixed by an assumed volume for each oxide, which the added thickness mostly repeats.", "note": "This is one small glass. Its step scatters from glass to glass by 0.6 to 1.2 V, depending on the layer, so only the mean of many is a prediction. A state's shares are as the DFT code divides it among the atoms, and another division would give other shares.", "zero_of_the_shifts": "The blank only adds HfO₂ to HfO₂, which should shift nothing, yet its vacuum step lies 0.26 ± 0.05 V from that of the stack with no layer, for an unknown cause. So the zero of these shifts is unsure by about that much, and those from the blank were mostly more negative than the measured ones.", "threshold_shift_of_all_cells_V": {"mean": -0.968, "standard_error": 0.074, "cells": 127, "mean_from_the_stack_with_no_layer": -0.707}, "r2SCAN": {"vacuum_step_hafnia_less_silica_eV": -0.741, "slab_gap_eV": 3.493, "highest_filled_state_shares": {"O": 0.96, "Si": 0.0, "Hf": 0.04, "Po": 0.0, "Ca": 0.0}, "lowest_empty_state_shares": {"O": 0.48, "Si": 0.02, "Hf": 0.09, "Po": 0.42, "Ca": 0.0}, "threshold_shift_V": -0.759, "largest_force_left_eV_per_angstrom": 0.061, "dopants": {"Ca": {"effective_coordination_number": 4.91, "oxygen_bond_angstrom": 2.339, "share_of_its_oxygens_on_Si": 0.65, "share_of_its_oxygens_on_Hf": 0.35}, "Po": {"effective_coordination_number": 3.58, "oxygen_bond_angstrom": 2.076, "share_of_its_oxygens_on_Si": 0.53, "share_of_its_oxygens_on_Hf": 0.4}}, "Si_O_Si_bridges": 38, "oxygens_on_one_Si": 20, "O_O_bonds": 0}, "structure_from_the_learned_potentials": {"cell_angstrom": [10.5, 10.5, 29.0], "elements": "O Si O O O O Si O O O Si O O O Si O O Si O Si O Si O O O Si O Si Si O Si Si O O O O Si O O O O O Si O O O O O Si Si Si Si O O O O O O O O Si O O Si Si Si O O Si O Si O O Hf O Hf Hf Hf Hf O Hf O Hf Hf O O Hf O Hf O Hf O Hf O O Hf O O O Hf O Hf O O O O O O O O O O Hf O O O O O O O O O O O Hf Hf Hf O Hf O O Hf O O O O Hf O Hf O Hf O O O O Po Po O O O O Ca O O O Ca Po O O Ca Ca Po O O", "tags": "01010000100110100100010101110100001000111101111011010101101111101001001111221122122112121211222211111221222112212122211112221221111212111222212111111111111111111111", "positions_angstrom": [[2.121, 7.28, 5.198], [6.783, 8.756, 9.932], [10.264, 1.556, 7.933], [3.644, 6.37, 16.294], [2.691, 8.242, 7.687], [8.355, 8.876, 6.752], [4.831, 10.38, 6.081], [0.05, 10.174, 5.972], [7.322, 4.715, 10.049], [6.27, 8.581, 8.32], [0.687, 0.964, 6.709], [1.708, 9.36, 12.972], [1.231, 2.35, 9.961], [10.127, 7.461, 5.569], [3.729, 4.825, 16.684], [0.096, 8.623, 7.984], [5.405, 4.219, 6.347], [5.7, 4.796, 10.002], [1.073, 3.748, 7.537], [0.381, 2.865, 8.692], [3.674, 9.359, 5.503], [8.51, 3.673, 10.383], [3.021, 3.514, 5.674], [7.85, 7.594, 10.457], [0.8, 4.905, 5.214], [5.884, 1.118, 13.203], [5.801, 6.028, 14.089], [7.395, 5.778, 14.309], [0.868, 6.426, 5.781], [5.237, 3.228, 10.048], [1.425, 3.586, 5.962], [3.498, 0.993, 8.304], [4.831, 1.484, 5.607], [4.603, 10.494, 7.674], [7.578, 10.166, 10.1], [6.742, 6.724, 6.59], [9.913, 8.779, 6.522], [4.023, 2.496, 7.906], [3.549, 1.042, 9.901], [1.126, 4.729, 10.644], [9.7, 0.472, 11.554], [9.191, 4.043, 11.802], [6.857, 8.356, 6.834], [7.816, 4.284, 14.698], [5.202, 4.541, 17.3], [9.598, 3.735, 9.187], [4.959, 5.612, 11.152], [1.055, 6.288, 7.4], [1.115, 6.27, 11.104], [8.67, 7.295, 11.835], [1.317, 7.613, 8.29], [2.539, 8.458, 14.025], [0.813, 2.128, 5.559], [2.312, 6.42, 12.106], [2.126, 0.716, 7.452], [4.962, 1.385, 11.924], [3.135, 3.192, 11.54], [6.137, 9.443, 5.838], [7.93, 2.166, 10.432], [1.593, 7.248, 9.824], [4.241, 2.229, 10.798], [0.938, 2.842, 12.686], [10.204, 10.372, 18.04], [5.452, 5.758, 6.961], [8.16, 0.745, 11.143], [3.242, 7.932, 6.169], [4.287, 6.706, 6.354], [5.555, 8.735, 10.956], [4.372, 2.923, 6.363], [5.309, 5.519, 8.567], [1.521, 3.285, 11.261], [10.162, 6.817, 11.461], [4.261, 9.722, 20.259], [5.646, 8.273, 19.747], [2.496, 3.434, 21.781], [4.246, 4.848, 22.267], [3.785, 8.265, 16.959], [9.46, 0.235, 16.233], [4.246, 10.095, 22.281], [6.0, 5.96, 21.987], [2.281, 8.438, 19.7], [9.495, 3.43, 21.785], [0.746, 4.845, 22.267], [2.403, 3.708, 19.611], [3.003, 9.253, 15.356], [2.496, 0.708, 21.985], [9.69, 5.865, 19.436], [4.245, 8.721, 23.752], [10.296, 9.88, 13.109], [7.742, 3.472, 23.74], [7.166, 7.98, 17.019], [2.471, 4.343, 17.636], [9.497, 2.179, 23.369], [2.495, 8.682, 21.797], [4.243, 3.476, 23.738], [0.747, 10.093, 22.281], [7.802, 9.812, 16.482], [3.915, 7.894, 13.249], [0.409, 7.542, 19.87], [0.259, 3.376, 16.934], [5.572, 9.156, 17.969], [7.748, 4.846, 22.27], [0.746, 6.28, 23.798], [2.781, 9.735, 18.157], [4.247, 1.037, 23.797], [5.993, 3.435, 21.783], [5.994, 8.683, 21.797], [0.914, 10.086, 20.146], [6.544, 2.818, 18.684], [0.747, 1.035, 23.799], [0.749, 3.474, 23.738], [9.153, 2.238, 16.554], [2.496, 7.426, 23.376], [4.23, 4.613, 20.086], [7.752, 6.279, 23.801], [9.496, 0.702, 21.99], [5.998, 0.708, 21.987], [3.854, 7.394, 19.099], [10.341, 9.054, 15.291], [0.703, 2.644, 18.823], [8.979, 7.663, 18.218], [9.498, 5.958, 21.983], [9.494, 8.679, 21.796], [4.246, 6.281, 23.796], [6.062, 4.593, 19.2], [7.745, 10.093, 22.283], [5.997, 2.183, 23.368], [0.808, 4.899, 20.174], [1.603, 0.851, 18.509], [7.634, 9.509, 20.032], [3.121, 1.864, 19.348], [2.497, 2.184, 23.366], [7.908, 5.107, 20.087], [2.495, 5.96, 21.982], [7.874, 6.843, 15.489], [1.645, 1.657, 16.564], [9.548, 9.116, 19.541], [7.747, 1.034, 23.802], [9.498, 7.426, 23.376], [0.746, 8.721, 23.752], [5.998, 7.429, 23.378], [1.638, 7.708, 17.427], [7.742, 8.72, 23.754], [5.287, 10.308, 13.956], [1.658, 7.149, 14.497], [5.866, 8.315, 13.694], [9.574, 3.114, 13.664], [9.987, 0.859, 14.35], [4.682, 1.535, 16.785], [8.021, 6.235, 12.864], [8.81, 8.636, 12.735], [3.815, 7.498, 10.747], [7.386, 0.852, 12.629], [5.625, 2.286, 14.291], [3.539, 3.89, 15.295], [6.689, 2.918, 16.357], [3.503, 1.752, 15.264], [6.443, 6.75, 18.58], [5.526, 8.209, 15.716], [3.882, 5.2, 13.189], [5.19, 0.971, 18.918], [0.302, 7.173, 16.041], [0.278, 4.101, 15.015], [9.974, 5.047, 17.695]]}, "structure_after_r2SCAN": {"cell_angstrom": [10.5, 10.5, 29.0], "elements": "O Si O O O O Si O O O Si O O O Si O O Si O Si O Si O O O Si O Si Si O Si Si O O O O Si O O O O O Si O O O O O Si Si Si Si O O O O O O O O Si O O Si Si Si O O Si O Si O O Hf O Hf Hf Hf Hf O Hf O Hf Hf O O Hf O Hf O Hf O Hf O O Hf O O O Hf O Hf O O O O O O O O O O Hf O O O O O O O O O O O Hf Hf Hf O Hf O O Hf O O O O Hf O Hf O Hf O O O O Po Po O O O O Ca O O O Ca Po O O Ca Ca Po O O", "tags": "01010000100110100100010101110100001000111101111011010101101111101001001111221122122112121211222211111221222112212122211112221221111212111222212111111111111111111111", "positions_angstrom": [[2.121, 7.28, 5.198], [6.837, 8.78, 9.901], [10.264, 1.556, 7.933], [3.629, 6.522, 16.082], [2.691, 8.242, 7.687], [8.355, 8.876, 6.752], [4.831, 10.38, 6.081], [0.05, 10.174, 5.972], [7.346, 4.762, 10.011], [6.27, 8.581, 8.32], [0.687, 0.964, 6.709], [1.759, 9.504, 12.833], [1.268, 2.359, 9.936], [10.127, 7.461, 5.569], [3.759, 4.996, 16.528], [0.096, 8.623, 7.984], [5.405, 4.219, 6.347], [5.728, 4.804, 9.988], [1.073, 3.748, 7.537], [0.381, 2.865, 8.692], [3.674, 9.359, 5.503], [8.529, 3.724, 10.368], [3.021, 3.514, 5.674], [7.971, 7.662, 10.361], [0.8, 4.905, 5.214], [5.984, 1.19, 13.147], [5.844, 6.136, 14.042], [7.438, 5.92, 14.247], [0.868, 6.426, 5.781], [5.263, 3.24, 10.018], [1.425, 3.586, 5.962], [3.498, 0.993, 8.304], [4.831, 1.484, 5.607], [4.603, 10.494, 7.674], [7.561, 10.227, 10.038], [6.742, 6.724, 6.59], [9.913, 8.779, 6.522], [4.023, 2.496, 7.906], [3.566, 1.039, 9.899], [1.188, 4.732, 10.653], [9.75, 0.522, 11.401], [9.17, 4.084, 11.797], [6.857, 8.356, 6.834], [7.898, 4.454, 14.683], [5.225, 4.744, 17.165], [9.633, 3.77, 9.189], [5.008, 5.629, 11.142], [1.055, 6.288, 7.4], [1.173, 6.276, 11.093], [8.743, 7.365, 11.766], [1.317, 7.613, 8.29], [2.572, 8.584, 13.894], [0.813, 2.128, 5.559], [2.385, 6.46, 12.065], [2.126, 0.716, 7.452], [5.053, 1.373, 11.857], [3.18, 3.167, 11.539], [6.137, 9.443, 5.838], [7.933, 2.222, 10.372], [1.62, 7.253, 9.812], [4.286, 2.229, 10.774], [0.942, 2.828, 12.64], [10.261, 10.571, 17.887], [5.452, 5.758, 6.961], [8.195, 0.8, 11.059], [3.242, 7.932, 6.169], [4.287, 6.706, 6.354], [5.651, 8.698, 10.975], [4.372, 2.923, 6.363], [5.309, 5.519, 8.567], [1.571, 3.276, 11.244], [10.217, 6.8, 11.456], [4.295, 9.914, 20.095], [5.685, 8.479, 19.607], [2.538, 3.652, 21.621], [4.288, 5.066, 22.107], [3.816, 8.412, 16.827], [9.49, 0.421, 16.104], [4.287, 10.313, 22.12], [6.042, 6.178, 21.826], [2.322, 8.632, 19.552], [9.536, 3.648, 21.625], [0.787, 5.063, 22.107], [2.464, 3.9, 19.476], [3.037, 9.403, 15.212], [2.537, 0.926, 21.824], [9.745, 6.067, 19.298], [4.286, 8.939, 23.592], [10.35, 10.01, 12.999], [7.784, 3.69, 23.579], [7.209, 8.191, 16.895], [2.5, 4.515, 17.479], [9.538, 2.397, 23.208], [2.537, 8.9, 21.637], [4.284, 3.694, 23.577], [0.789, 10.312, 22.12], [7.822, 10.032, 16.329], [3.953, 8.012, 13.148], [0.442, 7.754, 19.723], [0.346, 3.594, 16.817], [5.63, 9.356, 17.834], [7.79, 5.064, 22.11], [0.787, 6.498, 23.637], [2.819, 9.919, 17.983], [4.288, 1.255, 23.637], [6.035, 3.654, 21.623], [6.035, 8.901, 21.637], [0.972, 10.293, 19.986], [6.602, 3.032, 18.542], [0.788, 1.254, 23.638], [0.79, 3.692, 23.577], [9.249, 2.445, 16.374], [2.538, 7.645, 23.216], [4.267, 4.828, 19.924], [7.793, 6.498, 23.64], [9.537, 0.921, 21.829], [6.04, 0.926, 21.826], [3.892, 7.592, 18.936], [10.369, 9.241, 15.19], [0.758, 2.825, 18.674], [9.036, 7.882, 18.052], [9.539, 6.176, 21.822], [9.536, 8.897, 21.635], [4.288, 6.499, 23.636], [6.108, 4.799, 19.061], [7.786, 10.311, 22.122], [6.038, 2.402, 23.207], [0.858, 5.1, 20.008], [1.67, 1.034, 18.381], [7.672, 9.715, 19.857], [3.184, 2.061, 19.2], [2.538, 2.402, 23.206], [7.956, 5.319, 19.926], [2.536, 6.178, 21.821], [7.93, 7.052, 15.355], [1.735, 1.835, 16.4], [9.591, 9.328, 19.392], [7.788, 1.252, 23.642], [9.539, 7.644, 23.216], [0.788, 8.939, 23.592], [6.04, 7.647, 23.218], [1.685, 7.857, 17.29], [7.783, 8.938, 23.593], [5.411, 10.39, 13.924], [1.622, 7.328, 14.363], [5.892, 8.402, 13.601], [9.633, 3.228, 13.665], [10.001, 1.027, 14.201], [4.73, 1.702, 16.668], [8.012, 6.346, 12.771], [8.9, 8.715, 12.648], [3.877, 7.502, 10.664], [7.482, 0.894, 12.567], [5.737, 2.406, 14.17], [3.598, 4.002, 15.175], [6.714, 3.1, 16.226], [3.54, 1.892, 15.176], [6.485, 6.955, 18.434], [5.558, 8.317, 15.613], [3.956, 5.286, 13.166], [5.266, 1.162, 18.798], [0.333, 7.366, 15.932], [0.38, 4.298, 14.892], [10.045, 5.267, 17.543]]}, "run_times": ["melt and quench of 2 cells with the learned potential PET-MAD, 64 runs (164 atoms): 1,978 to 8,835 s each on 4 vCPUs (AMD EPYC, Intel Xeon).", "r²SCAN relaxation, 127 runs (164 atoms): 495 to 2,556 s each on 16 vCPUs (AMD EPYC, Intel Xeon).", "HSE06 single point, 4 runs (164 atoms): 1,406 to 2,789 s each on 16 vCPUs (Intel Xeon)."]}